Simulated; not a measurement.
{"formula": "Cs6PbSe4", "space_group": "P6_3mc", "property": "electric field gradients and quadrupole couplings", "method": {"name": "r²SCAN+rVV10", "program": "dft", "known_error": "In our tests on 74 crystals, 83 quadrupole couplings of various elements lay typically 10% from the measured ones, and within 25% four times in five, though small ones can be far off."}, "notes": ["The gradients are for atoms at rest. Vzz is the tensor's principal value of largest size. A coupling is the size of eQVzz/h, for the isotope's tabulated quadrupole moment Q (Stone, IAEA, INDC(NDS)-0833, 2021). A site's number counts its element's sites in the structure's order.", "Spin–orbit coupling is left out, which can move the gradients at and beside Pb. In our tests it moved some heavy elements' by next to nothing, and Bi's in Bi₂Se₃ by over half.", "We haven't compared a gradient at Pb with measurement, so the known error doesn't cover it."], "caution": "Some of these results are doubtful; see the notes after them.", "values": {"sites": {"Cs1": {"Vzz_1e21_V_per_m2": 6.53, "asymmetry": 0.59, "Vzz_axis": "at 80° to its shortest bond (to Se)", "isotope": "133Cs", "quadrupole_coupling_size_MHz": 0.541, "highest_NQR_line_MHz": 0.112}, "Cs2": {"Vzz_1e21_V_per_m2": 6.24, "asymmetry": 0.96, "Vzz_axis": "at 69° to its shortest bond (to Se)", "isotope": "133Cs", "quadrupole_coupling_size_MHz": 0.518, "highest_NQR_line_MHz": 0.1}, "Pb": {"Vzz_1e21_V_per_m2": -4.47, "asymmetry": 0.0}, "Se1": {"Vzz_1e21_V_per_m2": 13.0, "asymmetry": 0.0}, "Se2": {"Vzz_1e21_V_per_m2": 10.5, "asymmetry": 0.04}}}, "structure": {"cell": {"a": 11.647, "c": 8.017}, "sites": [["Cs", "6c", 0.1497, 0.8503, 0], ["Cs", "6c", 0.477, 0.523, 0.2914], ["Pb", "2b", "1/3", "2/3", 0.656], ["Se", "2b", "1/3", "2/3", 0.0126], ["Se", "6c", 0.1895, 0.8105, 0.5635]], "relaxed_in": "r²SCAN+rVV10", "starting_structure": "a calculated one from the Alexandria database"}, "ground_state": {"method": "r²SCAN+rVV10", "program": "dft", "energy_above_hull_meV_per_atom": 0, "magnetic_order": "none"}, "notes_on_the_results": {"notes": ["Where the asymmetry is near 1, Vzz's sign and axis say little.", "The remaining notes are on the crystal's structure and ground state.", "The crystal's relaxation moved far from the starting structure.", "Spin–orbit coupling narrows the gap in r²SCAN+rVV10 little, if at all. In our tests on such compounds of Pb, Bi or Po, that gap was typically 20 to 30% narrower than HSE06's, which may itself be too wide."]}, "run_times": {"this_property": ["r²SCAN+rVV10 single point with electric field gradients (22 atoms, 80 k-points): 37 s on 16 vCPUs (Intel Xeon)."]}}